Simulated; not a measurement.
{"formula": "Si2ON2", "space_group": "Cmc2_1", "property": "a dopant's or impurity's charge states, levels and formation energy", "of": {"defect": "Nb on Si's site"}, "series": ["Guests on Si's site in Si2ON2 (Cmc2_1)", "Nb on Si's site in different crystals"], "results": {"r²SCAN": {"method": {"name": "r²SCAN supercell at one k-point, searched from several starting structures in PBEsol, corrected for its size, and set against HSE06's band edges, with the energies of the states that are stable or nearly so from a larger supercell of 160 atoms", "program": "VASP 6.6.1 for the supercells and the alignment of the band edges, and our DFT code for the host's permittivities, gap in HSE06 and competing phases, with our own scripts for the search, the relaxations and the size correction", "known_error": "As it's run here, against 33 measured levels of 4d and 5d metals on a site (21 in Si or Ge), this method was 0.18 eV off on average, or 14% of the gap (35% at worst), and mostly too high, where guessing mid-gap is 26% off. Any that it didn't find in the gap (5) count as at its edge. That passed our mark. As it's run here, 16 levels of single donors were 0.12 eV from measured ones on average, or 39% of their mean depth. It gave no value for 4 more, which may be the harder ones. The tests of the method as it's run here weren't blind: the calculation, and our rules for which values count, were refined after results on those cases had been seen, though nothing was fitted to them. With earlier builds and no larger supercell, a blind test missed our pass mark on 20 donors, whose depths were 0.15 eV from measured ones on average (75% of the mean depth). Formation energies were checked only for 8 interstitial 3d metals in Si, and were 0.43 eV (16%) from measured ones on average, and mostly too low.", "formation_energies": "They are VASP's, all lowered by 0.03 eV, which is our DFT code's difference from it on single points at a charge of +1, each with its own elements. That is because VASP's PAW files here are lighter."}, "values": {"host_band_gap_in_HSE06_eV": 6.62, "stable_charges": [1, 0, -1, -2, -3], "transition_levels": [{"charges": "+1/0", "above_valence_band_eV": 3.31, "below_conduction_band_eV": 3.3}, {"charges": "0/-1", "above_valence_band_eV": 4.82, "below_conduction_band_eV": 1.8}, {"charges": "-1/-2", "above_valence_band_eV": 5.49, "below_conduction_band_eV": 1.12}, {"charges": "-2/-3", "above_valence_band_eV": 6.45, "below_conduction_band_eV": 0.16}], "formation_energy_with_fermi_level_at_valence_band_top_eV": {"+1": -0.46, "0": 2.85, "-1": 7.67, "-2": 13.16, "-3": 19.62, "-4": 27.14}, "formation_energy_with_fermi_level_in_mid_gap_eV": 2.85, "growth_for_these_energies": {"favours_the_defect": "most", "chemical_potentials_from_elements_at_0_K_eV": {"Nb": -1.63, "Si": -1.69}, "in_equilibrium_with": ["N₂ gas at 1000 K and 1 bar", "solid NbN from the Materials Project", "solid SiO₂ from the Materials Project"]}, "unpaired_electrons": {"+1": 0, "0": 1, "-1": 2, "-2": 1, "-3": null}}, "bader_charges": {"method": "Bader's partition of r²SCAN's density in our DFT code, on VASP's structures and spins, in units of e. They are usually much smaller than formal charges.", "by_the_cell's_charge": {"+1": {"guest": 2.57, "atom_that_it_replaces": 3.26, "nearest_neighbours": [{"element": "O", "count": 1, "mean_charge": -1.39, "in_the_perfect_crystal": -1.7}, {"element": "N", "count": 3, "mean_charge": -2.04, "in_the_perfect_crystal": -2.41}]}, "0": {"guest": 2.24, "atom_that_it_replaces": 3.26, "nearest_neighbours": [{"element": "O", "count": 1, "mean_charge": -1.45, "in_the_perfect_crystal": -1.7}, {"element": "N", "count": 3, "mean_charge": -2.15, "in_the_perfect_crystal": -2.41}]}, "−1": {"guest": 1.87, "atom_that_it_replaces": 3.26, "nearest_neighbours": [{"element": "O", "count": 1, "mean_charge": -1.51, "in_the_perfect_crystal": -1.7}, {"element": "N", "count": 3, "mean_charge": -2.25, "in_the_perfect_crystal": -2.41}]}, "−2": {"guest": 1.92, "atom_that_it_replaces": 3.26, "nearest_neighbours": [{"element": "O", "count": 1, "mean_charge": -1.21, "in_the_perfect_crystal": -1.7}, {"element": "N", "count": 2, "mean_charge": -2.24, "in_the_perfect_crystal": -2.41}]}, "−3": {"guest": 1.73, "atom_that_it_replaces": 3.26, "nearest_neighbours": [{"element": "O", "count": 1, "mean_charge": -1.11, "in_the_perfect_crystal": -1.7}]}}}, "second_code": {"method": "Our DFT code repeated the stable states in r²SCAN as single points on VASP's structures and spins, with its own PAW files and its own energies of the elements. It then searched each for a lower electronic state, with the spin free and the atoms held. The structures, the band edges, any change in a larger supercell and any hydrogen-like estimate are taken from the first calculation, so those aren't checked.", "levels_above_valence_band": {"(+1/0)": {"VASP_eV": 3.31, "dft_eV": 3.31, "difference_as_percent_of_the_gap": -0.1}, "(0/−1)": {"VASP_eV": 4.82, "dft_eV": 4.79, "difference_as_percent_of_the_gap": -0.4}, "(−1/−2)": {"VASP_eV": 5.49, "dft_eV": 5.54, "difference_as_percent_of_the_gap": 0.7}, "(−2/−3)": {"VASP_eV": 6.45, "dft_eV": 6.43, "difference_as_percent_of_the_gap": -0.4}}, "formation_energy_from_the_elements_in_mid_gap": {"VASP_eV": 2.94, "dft_eV": 2.92, "difference_as_percent": -0.9}, "search_by_charge": {"+1": "It found no state more than 0.05 eV lower.", "0": "It found no state more than 0.05 eV lower.", "−1": "It found no state more than 0.05 eV lower.", "−2": "It found no state more than 0.05 eV lower.", "−3": "It found no state more than 0.05 eV lower."}}, "g0w0": {"method": "Our DFT code ran G₀W₀ from r²SCAN, without spin–orbit coupling, on the host's own cell, with a k-mesh of 3×3×3, and on the defect's closed shells, with the supercell's 80 sites and one k-point. A closed shell's quasiparticle gives the level with the atoms held, and our own code corrects that for the cell's size, taking its charge as a point. VASP's energy of the relaxation that follows is added where an electron leaves, and subtracted where one arrives. A level that takes several electrons at once is the mean of its steps. These levels weren't converged in the cell's size or checked against measurements, and a d or f level can depend strongly on the functional from which G₀W₀ starts.", "host's_gap_eV": 7.62, "levels": {"(+1/0)": {"r²SCAN's_level_as_percent_of_HSE06's_gap": 50, "G₀W₀'s_level_above_its_valence_band_eV": 3.69, "as_percent_of_its_gap": 48, "steps": [{"from_charge": 1, "to_charge": 0, "G₀W₀'s_level_with_the_atoms_held_eV": 4.57, "r²SCAN's_relaxation_energy_eV": 0.86, "change_in_a_larger_supercell_eV": -0.02}]}, "(−2/−3)": {"r²SCAN's_level_as_percent_of_HSE06's_gap": 98, "G₀W₀'s_level_above_its_valence_band_eV": 7.1, "as_percent_of_its_gap": 93, "steps": [{"from_charge": -3, "to_charge": -2, "G₀W₀'s_level_with_the_atoms_held_eV": 6.29, "r²SCAN's_relaxation_energy_eV": 0.95, "change_in_a_larger_supercell_eV": -0.14}]}}}}, "HSE06": {"method": {"name": "HSE06 supercell at one k-point, with the atoms relaxed from where r²SCAN left them after a search in PBEsol, and also from where the other hybrid did, and corrected for its size, with r²SCAN's changes of energy in a larger supercell of 160 atoms", "program": "Our DFT code, after the semilocal runs in VASP 6.6.1, with our own scripts for the search, the relaxations and the size correction", "known_error": "As it's run here, against 33 measured levels of 4d and 5d metals on a site (21 in Si or Ge), this method was 0.12 eV off on average, or 10% of the gap (32% at worst), and mostly too high, where guessing mid-gap is 26% off. Any that it didn't find in the gap (6) count as at its edge. That passed our mark. As it's run here, 19 levels of single donors were 0.10 eV from measured ones on average, or 32% of their mean depth. It gave no value for 1 more, which may be the harder ones. The tests of the method as it's run here weren't blind: the calculation, and our rules for which values count, were refined after results on those cases had been seen, though nothing was fitted to them. With an earlier build of VASP, no larger supercell and the atoms held, a blind test missed our pass mark on 20 donors, whose depths were 0.13 eV from measured ones on average (59% of the mean depth)."}, "values": {"host_band_gap_eV": 6.6, "stable_charges": [1, 0, -1, -2, -3], "transition_levels": [{"charges": "+1/0", "above_valence_band_eV": 3.13, "below_conduction_band_eV": 3.47}, {"charges": "0/-1", "above_valence_band_eV": 4.68, "below_conduction_band_eV": 1.92}, {"charges": "-1/-2", "above_valence_band_eV": 5.66, "below_conduction_band_eV": 0.93}, {"charges": "-2/-3", "above_valence_band_eV": 6.4, "below_conduction_band_eV": 0.2}], "capture_of_a_carrier": {"charge_before": 1, "captures": "electron", "zero_phonon_line_eV": 3.47, "relaxation_energy_eV": 0.92, "mean_phonon_energy_meV": 110, "huang_rhys_factor": 8.3, "classical_barrier_to_nonradiative_capture_eV": 1.78, "emission_peak_if_radiative_eV": 2.55, "emission_width_at_300_K_eV": 0.76}}}, "DD-RSH-CAM": {"method": {"name": "DD-RSH-CAM supercell at one k-point, with the atoms relaxed from where r²SCAN left them after a search in PBEsol, and also from where the other hybrid did, and corrected for its size, with r²SCAN's changes of energy in a larger supercell of 160 atoms", "program": "Our DFT code, after the semilocal runs in VASP 6.6.1, with our own scripts for the search, the relaxations and the size correction", "known_error": "As it's run here, against 31 measured levels of 4d and 5d metals on a site (21 in Si or Ge), this method was 0.17 eV off on average, or 13% of the gap (32% at worst), and mostly too high, where guessing mid-gap is 25% off. Any that it didn't find in the gap (6) count as at its edge. That passed our mark. It gave no value for 2 more. As it's run here, 20 levels of single donors were 0.15 eV from measured ones on average, or 50% of their mean depth, and mostly too deep. The tests of the method as it's run here weren't blind: the calculation, and our rules for which values count, were refined after results on those cases had been seen, though nothing was fitted to them. With an earlier build of VASP, no larger supercell and the atoms held, a blind test missed our pass mark on 17 donors, whose depths were 0.19 eV from measured ones on average (79% of the mean depth)."}, "values": {"host_band_gap_eV": 8.13, "stable_charges": [1, 0, -1, -2, -3], "transition_levels": [{"charges": "+1/0", "above_valence_band_eV": 3.97, "below_conduction_band_eV": 4.16}, {"charges": "0/-1", "above_valence_band_eV": 5.57, "below_conduction_band_eV": 2.55}, {"charges": "-1/-2", "above_valence_band_eV": 7.15, "below_conduction_band_eV": 0.98}, {"charges": "-2/-3", "above_valence_band_eV": 7.62, "below_conduction_band_eV": 0.51}], "capture_of_a_carrier": {"charge_before": 1, "captures": "electron", "zero_phonon_line_eV": 4.16, "relaxation_energy_eV": 0.98, "mean_phonon_energy_meV": 116, "huang_rhys_factor": 8.4, "classical_barrier_to_nonradiative_capture_eV": 2.59, "emission_peak_if_radiative_eV": 3.18, "emission_width_at_300_K_eV": 0.8}}}}, "formation_energy_from_the_elements_in_mid_gap": {"about": "The guest comes from its element at 0 K, and any atom that it replaces returns to its own, so no compound limits their chemical potentials. The Fermi level is in the middle of HSE06's gap, and each method has its own lowest charge there. The elements have r²SCAN's structures and magnetic orders in each method, but for weak moments and moves worth under 0.05 eV, and any change that r²SCAN found in a larger supercell is added in each. Unless it's noted otherwise, the r²SCAN and rev-vdW-DF2 values are VASP's, shifted by our DFT code's difference from it on single points in r²SCAN. The HSE06 value comes from the same code and supercells as its levels, with no dispersion forces. The rev-vdW-DF2 value comes from single points in VASP on r²SCAN's structures and spins, at each charge within 0.5 eV of the lowest in r²SCAN. HSE06's and rev-vdW-DF2's formation energies haven't been checked against measurements. The charge in mid-gap is +1 in r²SCAN, 0 in HSE06, +1 in rev-vdW-DF2. HSE06's value rests on elemental Nb, and a hybrid is poorly suited to a metal with partly filled d bands.", "r²SCAN": {"program": "VASP, shifted towards our DFT code", "charge": 1, "energy_eV": 2.92}, "HSE06": {"program": "our DFT code", "charge": 0, "energy_eV": 2.83, "by_charge_with_fermi_level_at_valence_band_top_eV": {"+1": -0.3, "0": 2.83, "−1": 7.51, "−2": 13.17, "−3": 19.57}}, "rev-vdW-DF2": {"program": "VASP, shifted towards our DFT code", "charge": 1, "energy_eV": 2.96}, "agreement": {"on_the_sign": "they agree", "spread_eV": 0.13, "spread_as_percent_of_the_mean_size": 4}}, "explaining_quantities": {"about": "These are for the first supercell, and the charges that came out stable, except those whose energy is only an estimate. Each functional relaxes from the last one's structure, and stops once it's predicted to gain under 8 meV more (16 in r²SCAN, after its first step), so distances may be a few hundredths of an Å off its own minimum, or still the last one's. One k-point can split bonds that should be equal, by as much as 6% for a soft centre in a narrow gap, and so a splitting of that size doesn't show a real distortion. A guest's move off its site may be false too. Orbitals are Kohn–Sham ones at the supercell's one k-point, which misses the band edges, and count from that functional's own valence-band top with no correction for the cell's charge, so they aren't transition levels. The nearest atoms needn't all be bonded.", "host_band_edges_on_r²SCAN's_structure_with_the_mean_potentials_aligned": {"r²SCAN": {"valence_band_top_eV": 0.0, "conduction_band_bottom_eV": 5.63}, "HSE06": {"valence_band_top_eV": -0.72, "conduction_band_bottom_eV": 5.9}}, "host_static_permittivity_in_r²SCAN_principal_values": [5.4, 6.1, 6.5], "r²SCAN": {"moments_and_shares": "within VASP's atomic spheres", "nearest_atoms_of_the_replaced_atom_Å": {"O": [1.62], "N": [1.72, 1.72, 1.73]}, "by_charge": {"+1": {"nearest_atoms_Å": {"O": [1.86], "N": [1.9, 1.92, 1.92]}, "guest_off_its_site_Å": 0.12, "largest_move_of_a_host_atom_Å": 0.35, "the_cell's_moment_μB": 0, "highest_filled_orbital": {"eV": -0.21, "percent_on_the_guest": 0}, "lowest_empty_orbital": {"eV": 3.0, "percent_on_the_guest": 77}}, "0": {"nearest_atoms_Å": {"O": [1.89], "N": [1.98, 1.99, 2.0]}, "guest_off_its_site_Å": 0.23, "largest_move_of_a_host_atom_Å": 0.59, "the_cell's_moment_μB": 1, "moment_on_the_guest_μB": 0.75, "highest_filled_orbital": {"eV": 2.76, "percent_on_the_guest": 80}, "lowest_empty_orbital": {"eV": 3.86, "percent_on_the_guest": 80}}, "-1": {"nearest_atoms_Å": {"O": [1.94], "N": [2.06, 2.07, 2.09]}, "guest_off_its_site_Å": 0.31, "largest_move_of_a_host_atom_Å": 0.73, "the_cell's_moment_μB": 2, "moment_on_the_guest_μB": 1.44, "highest_filled_orbital": {"eV": 3.72, "percent_on_the_guest": 82}, "lowest_empty_orbital": {"eV": 5.62, "percent_on_the_guest": 68}}, "-2": {"nearest_atoms_Å": {"O": [1.82], "N": [2.04, 2.05, 2.32]}, "guest_off_its_site_Å": 0.73, "largest_move_of_a_host_atom_Å": 1.54, "the_cell's_moment_μB": 1, "moment_on_the_guest_μB": 0.58, "highest_filled_orbital": {"eV": 3.46, "percent_on_the_guest": 78}, "lowest_empty_orbital": {"eV": 5.03, "percent_on_the_guest": 75}}, "-3": {"is_settled": false, "nearest_atoms_Å": {"O": [1.76], "N": [2.21, 2.22, 2.27]}, "guest_off_its_site_Å": 0.77, "largest_move_of_a_host_atom_Å": 1.76, "the_cell's_moment_μB": 0, "highest_filled_orbital": {"eV": 4.06, "percent_on_the_guest": 81}, "lowest_empty_orbital": {"eV": 5.38, "percent_on_the_guest": 74}}}}, "HSE06": {"moments_and_shares": "Hirshfeld's and Voronoi's, in our DFT code", "nearest_atoms_of_the_replaced_atom_Å": {"O": [1.62], "N": [1.72, 1.72, 1.73]}, "by_charge": {"+1": {"nearest_atoms_Å": {"O": [1.84], "N": [1.89, 1.9, 1.9]}, "guest_off_its_site_Å": 0.11, "largest_move_of_a_host_atom_Å": 0.32, "the_cell's_moment_μB": 0, "highest_filled_orbital": {"eV": -0.23, "percent_on_the_guest": 0}, "lowest_empty_orbital": {"eV": 4.11, "percent_on_the_guest": 58}}, "0": {"nearest_atoms_Å": {"O": [1.87], "N": [1.96, 1.97, 1.98]}, "guest_off_its_site_Å": 0.22, "largest_move_of_a_host_atom_Å": 0.56, "the_cell's_moment_μB": 1, "moment_on_the_guest_μB": 0.76, "highest_filled_orbital": {"eV": 2.78, "percent_on_the_guest": 63}, "lowest_empty_orbital": {"eV": 5.04, "percent_on_the_guest": 59}}, "-1": {"nearest_atoms_Å": {"O": [1.92], "N": [2.04, 2.05, 2.08]}, "guest_off_its_site_Å": 0.3, "largest_move_of_a_host_atom_Å": 0.69, "the_cell's_moment_μB": 2, "moment_on_the_guest_μB": 1.51, "highest_filled_orbital": {"eV": 3.82, "percent_on_the_guest": 64}, "lowest_empty_orbital": {"eV": 6.74, "percent_on_the_guest": 35}}, "-2": {"nearest_atoms_Å": {"O": [1.79], "N": [2.03, 2.04, 2.31]}, "guest_off_its_site_Å": 0.73, "largest_move_of_a_host_atom_Å": 1.52, "the_cell's_moment_μB": 1, "moment_on_the_guest_μB": 0.71, "highest_filled_orbital": {"eV": 3.6, "percent_on_the_guest": 59}, "lowest_empty_orbital": {"eV": 6.01, "percent_on_the_guest": 46}}, "-3": {"nearest_atoms_Å": {"O": [1.76], "N": [2.21, 2.23, 2.27]}, "guest_off_its_site_Å": 0.76, "largest_move_of_a_host_atom_Å": 1.76, "the_cell's_moment_μB": 0, "highest_filled_orbital": {"eV": 4.29, "percent_on_the_guest": 59}, "lowest_empty_orbital": {"eV": 6.46, "percent_on_the_guest": 48}}}}, "DD-RSH-CAM": {"moments_and_shares": "Hirshfeld's and Voronoi's, in our DFT code", "nearest_atoms_of_the_replaced_atom_Å": {"O": [1.61], "N": [1.72, 1.72, 1.73]}, "by_charge": {"+1": {"nearest_atoms_Å": {"O": [1.82], "N": [1.88, 1.89, 1.9]}, "guest_off_its_site_Å": 0.11, "largest_move_of_a_host_atom_Å": 0.32, "the_cell's_moment_μB": 0, "highest_filled_orbital": {"eV": -0.24, "percent_on_the_guest": 0}, "lowest_empty_orbital": {"eV": 5.9, "percent_on_the_guest": 57}}, "0": {"nearest_atoms_Å": {"O": [1.86], "N": [1.95, 1.96, 1.97]}, "guest_off_its_site_Å": 0.2, "largest_move_of_a_host_atom_Å": 0.54, "the_cell's_moment_μB": 1, "moment_on_the_guest_μB": 0.77, "highest_filled_orbital": {"eV": 2.64, "percent_on_the_guest": 62}, "lowest_empty_orbital": {"eV": 6.84, "percent_on_the_guest": 58}}, "-1": {"nearest_atoms_Å": {"O": [1.91], "N": [2.03, 2.05, 2.08]}, "guest_off_its_site_Å": 0.3, "largest_move_of_a_host_atom_Å": 0.69, "the_cell's_moment_μB": 2, "moment_on_the_guest_μB": 1.54, "highest_filled_orbital": {"eV": 3.75, "percent_on_the_guest": 64}, "lowest_empty_orbital": {"eV": 8.48, "percent_on_the_guest": 19}}, "-2": {"nearest_atoms_Å": {"O": [1.83], "N": [2.03, 2.03, 2.28]}, "guest_off_its_site_Å": 0.66, "largest_move_of_a_host_atom_Å": 1.47, "the_cell's_moment_μB": 1, "moment_on_the_guest_μB": 0.78, "highest_filled_orbital": {"eV": 3.59, "percent_on_the_guest": 62}, "lowest_empty_orbital": {"eV": 7.86, "percent_on_the_guest": 42}}, "-3": {"nearest_atoms_Å": {"O": [1.75], "N": [2.19, 2.23, 2.37]}, "guest_off_its_site_Å": 0.84, "largest_move_of_a_host_atom_Å": 1.85, "the_cell's_moment_μB": 2, "moment_on_the_guest_μB": 1.45, "highest_filled_orbital": {"eV": 4.68, "percent_on_the_guest": 57}, "lowest_empty_orbital": {"eV": 8.3, "percent_on_the_guest": 37}}}}}, "structure": {"host": {"relaxed_in": "r²SCAN", "relaxed_by": "our DFT code", "cell": {"a": 8.885, "b": 5.501, "c": 4.856}, "sites": [["Si", "8b", 0.1768, 0.1507, 0], ["O", "4a", 0, 0.2111, 0.0515], ["N", "8b", 0.2182, 0.1241, 0.6551]], "starting_structure": "a measured one from the Crystallography Open Database"}, "defect_in_r²SCAN": {"supercell_vectors_Å": [[8.885, -5.501, 0.0], [-8.885, -5.501, 0.0], [0.0, -5.501, -9.712]], "the_16_nearest_atoms_from_the_guest_by_charge_Å": {"+1": [["O", -1.76, 0.46, 0.36], ["N", 0.51, -0.27, -1.81], ["N", 1.19, 1.23, 0.86], ["N", 0.38, -1.7, 0.81], ["Si", 1.44, 1.02, -2.47], ["Si", 0.05, -1.81, -2.47], ["Si", 0.05, -1.77, 2.51], ["Si", 1.44, 2.73, 0.02], ["Si", 1.45, 1.01, 2.54], ["N", 0.97, 2.46, -1.62], ["Si", 1.35, -2.9, 0.01], ["N", 0.45, -0.24, 3.2], ["O", -1.51, -1.99, -2.1], ["Si", -3.29, -0.06, 0.06], ["N", 0.94, -3.03, -1.66], ["O", 2.98, 0.69, -2.14]], "0": [["O", -1.78, 0.63, 0.12], ["N", 1.39, 1.18, 0.77], ["N", 0.54, -0.33, -1.88], ["N", 0.47, -1.8, 0.73], ["Si", 0.15, -1.84, 2.39], ["Si", 1.57, 0.96, 2.44], ["Si", 1.48, 0.93, -2.52], ["Si", 1.57, 2.66, -0.07], ["Si", 0.13, -1.84, -2.53], ["N", 0.56, -0.29, 3.09], ["N", 1.09, 2.42, -1.72], ["Si", -3.22, -0.08, -0.07], ["Si", 1.42, -2.95, -0.08], ["O", -1.44, -2.09, -2.23], ["O", -1.43, -2.09, 2.69], ["N", 1.01, -3.09, -1.75]], "-1": [["O", -1.78, 0.7, 0.33], ["N", 1.54, 1.14, 0.76], ["N", 0.78, -0.42, -1.88], ["N", 0.44, -1.92, 0.71], ["Si", 0.23, -1.87, 2.36], ["Si", 1.67, 0.9, 2.41], ["Si", 1.67, 2.6, -0.06], ["Si", 1.6, 0.87, -2.5], ["Si", 0.28, -1.87, -2.51], ["Si", -3.15, -0.06, -0.01], ["N", 1.17, 2.38, -1.72], ["N", 0.69, -0.36, 3.11], ["O", -1.31, -2.08, -2.23], ["Si", 1.46, -2.98, -0.07], ["N", -3.23, -1.63, 0.72], ["O", -1.35, -2.08, 2.76]], "-2": [["O", -1.34, 1.2, -0.28], ["N", 0.84, -0.63, -1.75], ["N", 1.58, 0.86, 0.98], ["N", 0.82, -1.99, 0.86], ["Si", -2.44, -0.44, 0.2], ["N", 1.42, 2.1, -1.53], ["Si", 1.86, 2.31, 0.15], ["Si", 1.8, 0.6, -2.34], ["Si", 0.52, -2.16, -2.33], ["Si", 1.87, 0.62, 2.6], ["Si", 0.5, -2.09, 2.49], ["N", -3.0, -0.67, -1.51], ["O", -1.05, -2.56, -2.13], ["N", 0.92, -0.62, 3.33], ["Si", 1.77, -3.17, 0.15], ["N", -3.03, -2.01, 0.93]], "-3, not settled": [["O", -0.71, 1.51, 0.55], ["N", 0.74, -0.48, -2.02], ["N", 0.9, -1.96, 0.53], ["N", 2.03, 0.9, 0.51], ["Si", -2.36, -0.5, -0.26], ["Si", 1.97, 0.7, 2.14], ["Si", 0.56, -2.07, 2.15], ["N", 0.93, -0.53, 2.88], ["Si", 1.97, 2.37, -0.26], ["Si", 1.78, 0.66, -2.65], ["N", 1.53, 2.22, -1.95], ["Si", 0.5, -2.0, -2.67], ["N", -2.91, -2.06, 0.49], ["Si", 1.81, -3.11, -0.24], ["N", -3.56, 0.69, 0.45], ["O", -0.99, -2.47, 2.56]]}}}, "notes": {"on all the methods": ["Charges from +1 to −5 were calculated, in a supercell of 80 atoms whose images lie 10.4 Å apart. There, at one mean-value k-point, away from Γ, VASP relaxed 100 defect structures with PBEsol, and then, with r²SCAN, the best at each charge that the defect held. A relaxation stops, often at its first step in the second functional, once it is predicted to gain under 4 meV more in the first or 8 meV in the second (16 after its first step), and that gain is counted. One that runs out of steps may have up to 50 meV left. The size correction (after Kumagai and Oba) uses a static permittivity of 5.4 to 6.5 by axis. Of the structures in PBEsol, 44 began from random distortions, at charges of +1, 0, −1, −2 and −3. Where PBEsol left other forms near the best there, the lowest few were relaxed in r²SCAN too. Last, ten in PBEsol began from the best structure of a nearby charge. That stage found no clearly lower state that is counted.", "Only the nearest neighbours are listed, so longer bonds may be left out.", "Every value leaves out spin–orbit coupling, which in r²SCAN hardly changes the host's gap.", "The host was relaxed with its symmetry kept. On a coarser k-mesh that both codes took, VASP's gap with the supercell's PAW files differs from our DFT code's in HSE06 by +0.005 eV (+0.1%), and in DD-RSH-CAM by +0.015 eV (+0.2%).", "DD-RSH-CAM's share of exact exchange comes from the electronic permittivity in r²SCAN, and wasn't made self-consistent. Fitted to the screening in the random-phase approximation on r²SCAN's bands, its inverse range is 1.41 Å⁻¹.", "The search can still miss a lower structure. In 91 settled defects of a random sample, twelve further random starting structures at each charge that they held lowered the least energy at some Fermi level by over 0.1 eV in 11, in r²SCAN's first supercell. The median of those falls was 0.4 eV (17% of the gap), and the largest 1.9 eV. Counting unstable charges too, 27 of 424 states fell by over 0.1 eV. This record's values include no such further random structures.", "To scale any error here, 0.1 eV is 1.5% of this crystal's gap in HSE06. The tests and other runs of ours that the methods' notes cite mostly used earlier builds of the programs."], "on r²SCAN": ["Aligned by the mean electrostatic potential, HSE06's valence-band top lies 0.72 eV below r²SCAN's, and its conduction-band bottom 0.27 eV above r²SCAN's, whose gap is 5.63 eV with the supercell's settings. Unless it is said below, a deep level stays put while those edges move, so its depth changes by that edge's shift.", "With r²SCAN, VASP also relaxed the states that are stable or nearly so in a larger supercell, of 160 atoms whose images lie 13.2 Å apart, and corrected them likewise. That changed their energies by −0.05 eV at +1, −0.07 eV at 0, −0.09 eV at −1, −0.10 eV at −2 and −0.24 eV at −3. The results include those changes, while the structures and the relaxation that follows a capture are the first cell's. Any other charge takes the change of the nearest one that was repeated. Counting from the valence-band top, the first cell alone gave (+1/0) at 3.33 eV; (0/−1) at 4.84 eV; (−1/−2) at 5.50 eV; (−2/−3) at 6.59 eV. A still larger cell might move (−2/−3) by up to as much again, either way.", "At a charge of +1, it has 1 O at 1.86 Å and 3 N at 1.91 Å, where Si had 1 O at 1.62 Å and 3 N at 1.72 Å. At a charge of 0, with one unpaired electron and 91% of the atoms' spin on one Nb, it has 1 O at 1.89 Å and 3 N at 1.99 Å, where Si had 1 O at 1.62 Å and 3 N at 1.72 Å. At a charge of −1, with two unpaired electrons and 92% of the atoms' spin on one Nb, it has 1 O at 1.94 Å and 3 N at 2.06 to 2.09 Å, where Si had 1 O at 1.62 Å and 3 N at 1.72 Å, and lies 0.3 Å off the site, and one O atom has moved 0.7 Å away from the defect's site. At a charge of −2, with one unpaired electron and 84% of the atoms' spin on one Nb, it has 1 O at 1.82 Å and 2 N at 2.05 Å, where Si had 1 O at 1.62 Å and 3 N at 1.72 Å (of which 1 N is now 2.32 Å away), and lies 0.7 Å off the site, and one O atom has moved 1.5 Å off its site. At a charge of −3, it has 1 O at 1.76 Å, where Si had 1 O at 1.62 Å and 3 N at 1.72 Å (of which 3 N are now 2.21 to 2.27 Å away), and lies 0.8 Å off the site, and one O atom has moved 1.8 Å off its site.", "Of that relaxation, 0.30 eV is the correction for the cell's size, mostly for the ions' polarisation beyond it. The motion and its forces are only those within the cell. By the forces that set off that motion, the phonons' mean energy is 98 meV, and so the Huang–Rhys factor is 10. That makes the band 0.74 eV wide at half its height in the cold, and 0.75 eV at 300 K. The two states' parabolas cross 1.3 eV up, which is the classical barrier to capture without light. Any error in HSE06's gap passes into these energies. Stiff modes rule the phonons' mean energy, so the Huang–Rhys factor is a lower bound. This isn't the light of a transition within Nb's own d or f shells, which wasn't calculated. The hole is taken from its band's edge, though by this method it first traps itself in this crystal, by 0.26 eV, which would lower the zero-phonon line by as much. In our tests of an earlier version of this method in GaN, emission peaks were 0.15 to 0.9 eV too low, or 4 to 26% of its gap.", "Where Nb has a partly filled d or f shell, its levels are less sure, since r²SCAN misplaces such a shell. The spin isn't settled, since in the first supercell, with two unpaired electrons the charge of −3 lies only about 0.10 eV higher than with none. That near the conduction-band bottom, and at so high a charge, (−2/−3) may not lie in the gap at all, given the error of the correction for the cell's size.", "With the Fermi level at the valence-band top, the formation energy is 34.34 eV at a charge of −5. By these runs that charge is never stable, and in a larger cell the defect may not keep it.", "N₂ and O₂ are taken as no richer than at 1000 K and 1 bar, and all else is at 0 K. With the Fermi level less than 0.46 eV above the valence-band top, or less than 0.08 eV below the conduction-band bottom, its energy is below zero, so it would form until it had pushed the Fermi level back.", "At a charge of −4, where it isn't stable, the last carriers may be the band's own, which only so small a cell holds near the defect. The size correction reaches 4.3 eV in the first supercell, so the energy at a charge of −3 and −4 is less sure. The level (−2/−3) lies inside r²SCAN's own conduction band, and would leave the gap if it moved with that edge to HSE06's. By this method, the last electron at a charge of −3 is bound hardly more deeply, if at all, than one that traps itself in the perfect crystal, which gains perhaps 0.17 eV with its self-interaction avoided. So it may belong or pass to the host, and that charge may not be stable. HSE06 often makes so wide a gap too narrow, by a few tenths of an eV or, in the widest, by over 2 eV, so levels may lie further from one edge or both than is given, and one just inside the true gap may be missed. The edges' error also passes into the formation energies of charged states, and of those with a shallow or localised carrier.", "The chemical potentials rest on energies at 0 K in r²SCAN, by our DFT code, of the elements, the host and any competing phases, each relaxed within its symmetry and searched for lower magnetic states in small cells. Those phases were picked from lists of known and predicted crystals by earlier calculations and learned potentials' estimates, so one may have been missed. Unmeasured cells that seem to be only the host with a little of the guest weren't counted."], "on HSE06": ["Our DFT code then relaxed the perfect cell and ten of the defect's structures in HSE06, on the same lattice. The perfect cell's atoms hardly moved. The valence-band top and the gap of 6.60 eV are HSE06's by our DFT code for the crystal's own cell, whose atoms were relaxed likewise, but on a k-mesh and with its symmetry kept. That narrowed the gap by 0.02 eV.", "At each structure's end our DFT code searched for a lower electronic state, with the net spin free. The atoms were held in that search, so it can miss a state that is lower only once they have moved. For the states that count it found none more than 0.03 eV lower.", "At a charge of −3 the defect was also relaxed from the structure and spin that it has in DD-RSH-CAM, which gave no clearly lower state that it holds tightly.", "With r²SCAN, VASP also relaxed the states that are stable or nearly so in a larger supercell, of 160 atoms whose images lie 13.2 Å apart, and corrected them likewise. That changed their energies by −0.05 eV at +1, −0.07 eV at 0, −0.09 eV at −1, −0.10 eV at −2 and −0.24 eV at −3. HSE06 wasn't run in that cell, and its energies at those charges are given the same changes. A still larger cell might move a level by up to as much again, either way. Any other charge takes the change of the nearest one that was repeated.", "As the Fermi level rises through the gap, the defect's charge goes from +1 to 0, then −1, then −2, then −3. (+1/0) lies 3.13 eV above the valence-band top and 3.47 eV below the conduction-band bottom. (0/−1) lies 4.68 eV above the valence-band top and 1.92 eV below the conduction-band bottom. (−1/−2) lies 5.66 eV above the valence-band top and 0.93 eV below the conduction-band bottom. (−2/−3) lies 6.40 eV above the valence-band top and 0.20 eV below the conduction-band bottom.", "At a charge of +1, it has 1 O at 1.84 Å and 3 N at 1.90 Å, where Si had 1 O at 1.62 Å and 3 N at 1.72 Å. At a charge of 0, with one unpaired electron and 76% of the atoms' spin on one Nb, it has 1 O at 1.87 Å and 3 N at 1.97 Å, where Si had 1 O at 1.62 Å and 3 N at 1.72 Å. At a charge of −1, with two unpaired electrons and 76% of the atoms' spin on one Nb, it has 1 O at 1.92 Å and 3 N at 2.04 to 2.08 Å, where Si had 1 O at 1.62 Å and 3 N at 1.72 Å, and lies 0.3 Å off the site. At a charge of −3, it has 1 O at 1.76 Å, where Si had 1 O at 1.62 Å and 3 N at 1.72 Å (of which 3 N are now 2.21 to 2.27 Å away), and lies 0.8 Å off the site, and one O atom has moved 1.8 Å off its site.", "The defect's own relaxation in HSE06 gained 0.03 eV at +1, 0.03 eV at 0, 0.03 eV at −1, 0.01 eV at −2, 0.02 eV at −3, 0.03 eV at −4 and 0.02 eV at −5.", "At a charge of +1 the defect can capture an electron from the conduction-band bottom, which frees 3.47 eV. The atoms then move, by 2.0 amu^½ Å in mass-weighted distance, and give 0.92 eV to phonons, so the emission peaks at 2.55 eV. Of that relaxation, 0.29 eV is the correction for the cell's size, mostly for the ions' polarisation beyond it. The motion and its forces are only those within the cell. By the forces that set off that motion, the phonons' mean energy is 110 meV, and so the Huang–Rhys factor is 8.3. That makes the band 0.75 eV wide at half its height in the cold, and 0.76 eV at 300 K. The two states' parabolas cross 1.8 eV up, which is the classical barrier to capture without light. Any error in HSE06's gap passes into these energies. Stiff modes rule the phonons' mean energy, so the Huang–Rhys factor is a lower bound. This isn't the light of a transition within Nb's own d or f shells, which wasn't calculated. This hybrid's light, as it's calculated here, wasn't checked against measurement.", "Where Nb has a partly filled d or f shell, its levels are less sure, since its starting structures and spins come from semilocal functionals, and a hybrid too can misplace such a shell. That near the conduction-band bottom, and at so high a charge, (−2/−3) may not lie in the gap at all, given the error of the correction for the cell's size.", "In the study in r²SCAN, the last electron at a charge of −3 is bound hardly more deeply, if at all, than one that traps itself in the perfect crystal, which gains perhaps 0.17 eV with its self-interaction avoided. So it may belong or pass to the host, and that charge may not be stable. HSE06 often makes so wide a gap too narrow, by a few tenths of an eV or, in the widest, by over 2 eV, so levels may lie further from one edge or both than is given, and one just inside the true gap may be missed."], "on DD-RSH-CAM": ["Our DFT code then relaxed the perfect cell and ten of the defect's structures in DD-RSH-CAM, on the same lattice. The perfect cell's atoms moved by up to 0.09 Å, which gained 0.27 eV, and the defect's structures were given the same moves beforehand. The valence-band top and the gap of 8.13 eV are DD-RSH-CAM's by our DFT code for the crystal's own cell, whose atoms were relaxed likewise, but on a k-mesh and with its symmetry kept. That narrowed the gap by 0.09 eV. DD-RSH-CAM's share of exact exchange falls from 100% at short range to 31% at long range, which is the inverse of the crystal's electronic permittivity, and is half way between at 0.3 Å.", "At each structure's end our DFT code searched for a lower electronic state, with the net spin free. The atoms were held in that search, so it can miss a state that is lower only once they have moved. For the states that count it found none more than 0.03 eV lower.", "At a charge of −3 the defect was also relaxed from the structure and spin that it has in HSE06, which gave no clearly lower state that it holds tightly.", "With r²SCAN, VASP also relaxed the states that are stable or nearly so in a larger supercell, of 160 atoms whose images lie 13.2 Å apart, and corrected them likewise. That changed their energies by −0.05 eV at +1, −0.07 eV at 0, −0.09 eV at −1, −0.10 eV at −2 and −0.24 eV at −3. DD-RSH-CAM wasn't run in that cell, and its energies at those charges are given the same changes. A still larger cell might move a level by up to as much again, either way. Any other charge takes the change of the nearest one that was repeated.", "As the Fermi level rises through the gap, the defect's charge goes from +1 to 0, then −1, then −2, then −3. (+1/0) lies 3.97 eV above the valence-band top and 4.16 eV below the conduction-band bottom. (0/−1) lies 5.57 eV above the valence-band top and 2.55 eV below the conduction-band bottom. (−1/−2) lies 7.15 eV above the valence-band top and 0.98 eV below the conduction-band bottom. (−2/−3) lies 7.62 eV above the valence-band top and 0.51 eV below the conduction-band bottom.", "That puts (+1/0) 3.30 eV, (0/−1) 1.80 eV, (−1/−2) 1.12 eV and (−2/−3) 0.16 eV below HSE06's conduction-band bottom.", "At a charge of +1, it has 1 O at 1.82 Å and 3 N at 1.89 Å, where Si had 1 O at 1.61 Å and 3 N at 1.72 Å. At a charge of 0, with one unpaired electron and 77% of the atoms' spin on one Nb, it has 1 O at 1.86 Å and 3 N at 1.96 Å, where Si had 1 O at 1.61 Å and 3 N at 1.72 Å. At a charge of −1, with two unpaired electrons and 77% of the atoms' spin on one Nb, it has 1 O at 1.91 Å and 3 N at 2.03 to 2.08 Å, where Si had 1 O at 1.61 Å and 3 N at 1.72 Å, and lies 0.3 Å off the site. At a charge of −2, with one unpaired electron and 75% of the atoms' spin on one Nb, it has 1 O at 1.83 Å and 3 N at 2.03 to 2.28 Å, where Si had 1 O at 1.61 Å and 3 N at 1.72 Å, and lies 0.7 Å off the site, and one O atom has moved 1.5 Å off its site. At a charge of −3, with two unpaired electrons and 69% of the atoms' spin on one Nb, it has 1 O at 1.75 Å, where Si had 1 O at 1.61 Å and 3 N at 1.72 Å (of which 3 N are now 2.19 to 2.37 Å away), and lies 0.8 Å off the site, and one O atom has moved 1.8 Å off its site.", "The defect's own relaxation in DD-RSH-CAM gained 0.04 eV at +1, 0.04 eV at 0, 0.06 eV at −1, 0.10 eV at −2, 0.13 eV at −3, 0.10 eV at −4 and 0.13 eV at −5.", "At a charge of +1 the defect can capture an electron from the conduction-band bottom, which frees 4.16 eV. The atoms then move, by 1.9 amu^½ Å in mass-weighted distance, and give 0.98 eV to phonons, so the emission peaks at 3.18 eV. Of that relaxation, 0.30 eV is the correction for the cell's size, mostly for the ions' polarisation beyond it. The motion and its forces are only those within the cell. By the forces that set off that motion, the phonons' mean energy is 116 meV, and so the Huang–Rhys factor is 8.4. That makes the band 0.79 eV wide at half its height in the cold, and 0.80 eV at 300 K. The two states' parabolas cross 2.6 eV up, which is the classical barrier to capture without light. Any error in DD-RSH-CAM's gap passes into these energies. Stiff modes rule the phonons' mean energy, so the Huang–Rhys factor is a lower bound. This isn't the light of a transition within Nb's own d or f shells, which wasn't calculated. This hybrid's light, as it's calculated here, wasn't checked against measurement.", "Where Nb has a partly filled d or f shell, its levels are less sure, since its starting structures and spins come from semilocal functionals, and a hybrid too can misplace such a shell.", "In the study in r²SCAN, the last electron at a charge of −3 is bound hardly more deeply, if at all, than one that traps itself in the perfect crystal, which gains perhaps 0.17 eV with its self-interaction avoided. So it may belong or pass to the host, and that charge may not be stable. In our tests on oxides of Zn, Cd or main-group metals, DD-RSH-CAM's gap was usually wider than the measured one, in nine of them by 0.7 eV on average. So this gap may be too wide, and levels may lie nearer one edge or both than is given."]}, "run_times": ["HSE06 single point, with a search for lower states, in our DFT code (80 atoms): 199 s on 8 vCPUs (AMD EPYC).", "HSE06 relaxation, with a search for lower states, in our DFT code (80 atoms): 94 s on 8 vCPUs (AMD EPYC).", "HSE06 band edges of the host in our DFT code (10 atoms): 11 s on 16 vCPUs (AMD EPYC).", "HSE06 relaxation of the host's own cell in our DFT code (10 atoms): 100 s on 8 vCPUs (Intel Xeon).", "HSE06 band edges of the host in our DFT code (10 atoms): 27 s on 8 vCPUs (Intel Xeon).", "HSE06 relaxation, with a search for lower states, in our DFT code, 10 runs (80 atoms): 13 to 25 s each on one H200.", "DD-RSH-CAM single point, with a search for lower states, in our DFT code (80 atoms): 254 s on 8 vCPUs (AMD EPYC).", "DD-RSH-CAM relaxation, with a search for lower states, in our DFT code (80 atoms): 207 s on 8 vCPUs (AMD EPYC).", "DD-RSH-CAM band edges of the host in our DFT code (10 atoms): 16 s on 16 vCPUs (AMD EPYC).", "DD-RSH-CAM relaxation of the host's own cell in our DFT code (10 atoms): 52 s on 8 vCPUs (AMD EPYC).", "DD-RSH-CAM band edges of the host in our DFT code (10 atoms): 79 s on 8 vCPUs (Intel Xeon).", "DD-RSH-CAM relaxation, with a search for lower states, in our DFT code, 10 runs (80 atoms): 26 to 58 s each on one H200.", "HSE06 single point, with a search for lower states, in our DFT code (80 atoms): 15 s on one H200.", "DD-RSH-CAM single point, with a search for lower states, in our DFT code (80 atoms): 32 s on one H200.", "HSE06 single point of a reference in our DFT code, 2 runs (1 to 2 atoms): 11 to 20 s each on 8 vCPUs (AMD EPYC).", "r²SCAN single point, with a search for lower states, in our DFT code, 6 runs (80 atoms): 37 to 136 s each on 8 vCPUs (AMD EPYC, Intel Xeon).", "r²SCAN single point of a reference in our DFT code, 2 runs (1 to 2 atoms): 3 to 5 s each on 8 vCPUs (AMD EPYC).", "G₀W₀ of the host in our DFT code (10 atoms): 10 s on 16 vCPUs (AMD EPYC).", "G₀W₀ of a doped supercell in our DFT code, 2 runs (80 atoms): 40 to 41 s each on 16 vCPUs (AMD EPYC)."]}